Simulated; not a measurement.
{"subject": "InGaZnO₄ with Si on 6.25% of the In sites (7.7×10²⁰ cm⁻³)", "series": ["Dopants on 6.25% of the In sites of InGaZnO₄ (7.7×10²⁰ cm⁻³)", "Si on In in InGaZnO₄"], "host": {"name": "InGaZnO₄", "space_group": "R3m", "conventional_vectors_ang": {"a": [-1.655, 2.867, 0.0], "b": [3.311, 0.0, 0.0], "c": [0.0, 0.0, -25.765]}, "about": "Its lattice was relaxed beforehand in our DFT code, with r²SCAN. It's a crystal with its Ga and Zn in separate layers. Real IGZO has those mixed, and in transistors is mostly amorphous.", "conduction_edge_at": "Γ", "valence_edge_at": "0.33 of the way from Γ to Z"}, "cell": {"about": "One neutral dopant in a periodic cell with the undoped lattice, so the dopants form an ordered array, all of them substitutional, with no pairs, clusters or compensating defects. It doesn't show whether so much can be dissolved, or how much of it would be active in a real sample. In particular, one neutral dopant can't form a negative DX centre by taking another's electron.", "formula": "Zn16In15Ga16O64Si", "nearest_dopants_apart_ang": 11.5, "vectors_ang": [[-6.621, 3.823, 8.588], [6.621, 3.823, 8.588], [0.0, 7.646, -8.588]]}, "structure": {"method": "r²SCAN in VASP 6.6.1 (our patched build), on a k-mesh of 3×3×3, through Γ, with our own optimiser. PBEsol first relaxed 6 starts with no symmetry in a cell of 63 atoms: the dopant on its site, with its neighbours moved out or in, with a bond broken in either of two ways, and shaken. r²SCAN then relaxed the lowest few there, each with the symmetry that it nearly had, and the best once more with no symmetry and a bond stretched. The lowest, and up to three others that might be lower at this concentration, were then relaxed in this cell. A form with less symmetry is taken only if it's lower by about 0.03 eV. In r²SCAN, a dopant whose valence differs from the replaced atom's began with a moment, and unless one is given lost it, or was lower without it. A hybrid's own relaxation, which wasn't run, might trap a carrier that this leaves free.", "site": "In site, beside 6 O", "point_group": "3m", "keeps_the_site's_symmetry": true, "dopant's_move_ang": 0.01, "bonds_ang": ["O 1.853", "O 1.853", "O 1.853", "O 1.877", "O 1.877", "O 1.877"], "the_replaced_atom's_bonds_ang": ["O 2.185", "O 2.185", "O 2.185", "O 2.191", "O 2.191", "O 2.191"], "atoms_near_the_dopant_ang": ["Si 0.000 0.000 0.000", "O 1.365 0.788 0.974", "O 0.000 -1.576 0.974", "O -1.365 0.788 0.974", "O 1.369 -0.791 -1.012", "O 0.000 1.581 -1.012", "O -1.369 -0.791 -1.012", "O 0.000 0.000 -3.214", "In 1.620 2.818 -0.019", "In -1.630 -2.812 -0.019", "In -1.620 2.818 -0.019", "In -3.250 -0.006 -0.019", "In 1.630 -2.812 -0.019", "In 3.250 -0.006 -0.019", "Zn 1.613 0.932 2.982", "Zn 0.000 -1.863 2.982", "Zn -1.613 0.931 2.982", "Ga 1.624 -0.938 -3.029", "Ga 0.000 1.875 -3.029", "Ga -1.624 -0.938 -3.029", "O 0.000 0.000 3.634", "O 3.263 -1.884 1.046", "O 0.000 3.768 1.046", "O -3.263 -1.884 1.046", "O 3.280 1.894 -1.038", "O 0.000 -3.787 -1.038", "O -3.280 1.894 -1.038"]}, "lattice_strain": {"method": "r²SCAN in VASP 6.6.1 (our patched build): the doped cell's stress, less the undoped cell's and corrected for the plane waves' cutoff and the forces left on its atoms, over the host's stiffness. This is the strain that would free the cell, to first order, averaged over the dopant's orientations. It includes the free carriers' own effect. The bands below are at the undoped lattice, and the gap's further change is the undoped host's under this strain, in r²SCAN.", "known_error": "Against measured lattices, for 17 dopants in Si, Ge, diamond, GaAs, GaSb and two oxides, the median error in the strain over the dopants' density was 0.25 Å³, or 9%, with every sign right, which passed our check. In those oxides, Nb's in SrTiO₃ was 1% too large, and Sn's in In₂O₃ 37% too small. It has no layered host.", "mean_linear_strain_percent": -0.259, "by_axis_percent": {"across c": -0.41, "along c": 0.044}, "linear_strain_over_the_dopants'_density_ang3": -3.37, "gap's_further_change_eV": 0.022}, "bands": {"method": "Each method is a self-consistent run in VASP 6.6.1 (our patched build) on the structure above, with a Gaussian smearing of 0.08 eV and no spin–orbit coupling. Our own script unfolds its orbitals by projecting them on the host's Bloch states. A doped cell's band edge is where most of the weight of the host's edge state has gone, so the dopant's own states may lie in the gap beyond it. Where the dopant splits degenerate states, an edge or valley is the mean of those that fold onto one k-point of the cell. Changes are from the same cell with no dopant, and an edge's own shift is against the mean potential at the cores of the host's atoms beyond the dopant's neighbours. A share on an atom is that of the weight within all the atoms' spheres. Carriers count as free where over half of their orbital (or 35%, if that gives a whole number of them) lies on the host's few states nearest the edge, or nearly all on its nearest dozen, and the edge itself holds some. Two filled orbitals that share one such state evenly count as one. The plane waves reach 430 eV, with the PAW files Ga_d_GW, In_d_GW, O_GW, Si_GW and Zn_GW. The undoped host's Fermi surface for that many carriers comes from fine k-meshes of its primitive cell, in the same method, at 0 K, and gives the rigid bands' values. The unfolded band's shift and slope at one pair of k-points then give the values with the dopant, and those with the same carriers in a uniform background in its place. Those points lie away from the array's Bragg planes, on HSE06's surface for the nearest of 0.5, 1, 2 or 3 carriers in the cell. An ordered array also slows an orbital just by mixing in the host's states that it folds nearby, as a random alloy wouldn't. So the slope is divided by that which the same mixture of up to 14 of the nearest would have in the rigid bands. The Fermi level and the edges keep the array's repulsion between those states, except among nearly level ones, whose mean is taken. The optical mass is ne²/ε₀ωp², with ωp unscreened, so a measured plasma edge lies lower by about √ε∞. It has no enhancement by phonons. None of these functionals has the carriers' dynamical screening, which narrows a real doped crystal's gap, and only the hybrid has part of their exchange. The absorption edge is the lowest vertical transition that the carriers don't block, whether or not it's allowed, with no excitons or band tails. The band that holds no carriers is taken to shift as its edge does. The array folds host states near the conduction edge onto each other, and the dopant's self-consistent potential mixes them. The scattering potential is the root-mean-square matrix element between those that first become nearly level, about 1.09 eV from the edge and 0.60 Å⁻¹ apart, times the cell's volume. Where a second band is nearly level at the same wavevector, the mean includes the element with it too, which may be zero by symmetry. In the Born approximation the rate of scattering between them goes as its square. It isn't a mobility, and says nothing of scattering between other states. It's left out where the dopant mixes them strongly with further levels.", "known_error": "The masses missed our check against measured plasma energies: for 10 pairs of host and dopant, HSE06's median error was 32%, and the meta-GGAs' 19 to 34%. In HSE06, Mo in In₂O₃ got no mass, and counts as a miss. P in Ge was within 1%, Sn in In₂O₃ about 10% too light, C in GaAs 45% too heavy, and Nb in SrTiO₃ 65% too light. Two labs' masses for Al in ZnO themselves differ by a factor of 1.8. The rise of the absorption edge, or of the Fermi level over the valence edge, missed our check: for 10 donors in oxides and GaN, HSE06's was always above the measured one, by a median of 0.24 eV, or 82%, and the meta-GGAs' by 0.23 to 0.29 eV. It had the right order in 39 of the 41 pairs of one lab's samples that differ by over 0.05 eV. The gap's narrowing by carriers missed our check: for Si in β-Ga₂O₃ and Zn in GaAs, HSE06 gave only about 12% of that inferred from measurements, and the meta-GGAs about 5%. In our tests on F in ZnO and Al in Si, a cutoff of 620 eV with finer grids moved the meta-GGAs' change of gap, Fermi level and mass by at most 1%. For Al in 54 atoms of Si, a finer k-mesh moved HSE06's by 3%, 1% and under 1%. The array's shape matters. For 147 dopants in two shapes of cell, scaled to one concentration, r²SCAN's change of gap differed by a median of 0.012 eV (28% of it), and for one in ten by over 0.04 eV, or more than its own size. Between two shapes of cell, for 120 donors and acceptors in r²SCAN, the dopant's effect on the Fermi level differed by a median of 0.006 eV (2% of its depth), and for one in ten by over 0.04 eV (9%). Its effect on the mass differed by under 4% of the mass for nine in ten.", "r²SCAN, a meta-GGA": {"k_mesh": "3×3×3, through Γ", "spin": "It was run without spin.", "outcome": "Each dopant gives 1 free electron to the host's conduction band, or 7.7×10²⁰ cm⁻³.", "undoped_gap_eV": 1.746, "gap_change_eV": -0.079, "conduction_edge": {"shift_eV": -0.069, "weight_kept_percent": 99, "on_the_dopant_percent": 0.9}, "valence_edge": {"shift_eV": 0.01, "weight_kept_percent": 97, "on_the_dopant_percent": 0.0}, "free_electrons": {"with_the_dopant": {"fermi_level_above_the_conduction_edge_eV": 0.995, "fermi_level_above_the_valence_edge_eV": 2.662, "absorption_edge's_rise_eV": 0.918, "optical_mass_in_electron_masses": 0.396, "unscreened_plasma_energy_eV": 1.63}, "undoped_in_a_uniform_background": {"gap_change_eV": -0.001, "fermi_level_above_the_conduction_edge_eV": 1.003, "absorption_edge's_rise_eV": 1.003, "optical_mass_in_electron_masses": 0.389, "unscreened_plasma_energy_eV": 1.65}, "undoped_with_rigid_bands": {"fermi_level_above_the_conduction_edge_eV": 1.0, "absorption_edge's_rise_eV": 1.001, "optical_mass_in_electron_masses": 0.39, "optical_mass_by_axis": {"across c": 0.388, "along c": 0.394}, "unscreened_plasma_energy_eV": 1.65, "states_at_the_fermi_level_per_eV_cm3": 1.5e+21}}, "band_at_the_fermi_surface": {"slope_over_the_undoped_band's": 0.99, "with_only_the_seven_nearest_put_down_to_the_array": 0.99, "with_the_array's_own_slowing": 0.98, "weight_kept_percent": 98, "on_the_dopant_percent": 0.7, "mostly_in_its_shell": "s", "on_the_replaced_atom_when_undoped_percent": 1.8}, "scattering_potential_for_electrons_eV_ang3": 22.0}, "TASK, a meta-GGA made for band gaps": {"k_mesh": "3×3×3, through Γ", "spin": "It was run without spin.", "outcome": "Each dopant gives 1 free electron to the host's conduction band, or 7.7×10²⁰ cm⁻³.", "undoped_gap_eV": 2.672, "gap_change_eV": -0.107, "conduction_edge": {"shift_eV": -0.098, "weight_kept_percent": 99, "on_the_dopant_percent": 0.9}, "valence_edge": {"shift_eV": 0.009, "weight_kept_percent": 97, "on_the_dopant_percent": 0.0}, "free_electrons": {"with_the_dopant": {"fermi_level_above_the_conduction_edge_eV": 0.914, "fermi_level_above_the_valence_edge_eV": 3.48, "absorption_edge's_rise_eV": 0.81, "optical_mass_in_electron_masses": 0.406, "unscreened_plasma_energy_eV": 1.61}, "undoped_in_a_uniform_background": {"gap_change_eV": -0.023, "fermi_level_above_the_conduction_edge_eV": 0.925, "absorption_edge's_rise_eV": 0.905, "optical_mass_in_electron_masses": 0.398, "unscreened_plasma_energy_eV": 1.63}, "undoped_with_rigid_bands": {"fermi_level_above_the_conduction_edge_eV": 0.918, "absorption_edge's_rise_eV": 0.921, "optical_mass_in_electron_masses": 0.401, "optical_mass_by_axis": {"across c": 0.396, "along c": 0.413}, "unscreened_plasma_energy_eV": 1.62, "states_at_the_fermi_level_per_eV_cm3": 1.5e+21}}, "band_at_the_fermi_surface": {"slope_over_the_undoped_band's": 0.99, "with_only_the_seven_nearest_put_down_to_the_array": 0.99, "with_the_array's_own_slowing": 0.99, "weight_kept_percent": 98, "on_the_dopant_percent": 0.7, "mostly_in_its_shell": "s", "on_the_replaced_atom_when_undoped_percent": 1.7}, "scattering_potential_for_electrons_eV_ang3": 24.0}, "LAK, a meta-GGA made for gaps and bonding": {"k_mesh": "3×3×3, through Γ", "spin": "It was run without spin.", "outcome": "Each dopant gives 1 free electron to the host's conduction band, or 7.7×10²⁰ cm⁻³.", "undoped_gap_eV": 1.978, "gap_change_eV": -0.079, "conduction_edge": {"shift_eV": -0.069, "weight_kept_percent": 99, "on_the_dopant_percent": 1.0}, "valence_edge": {"shift_eV": 0.009, "weight_kept_percent": 97, "on_the_dopant_percent": 0.0}, "free_electrons": {"with_the_dopant": {"fermi_level_above_the_conduction_edge_eV": 0.966, "fermi_level_above_the_valence_edge_eV": 2.866, "absorption_edge's_rise_eV": 0.89, "optical_mass_in_electron_masses": 0.399, "unscreened_plasma_energy_eV": 1.63}, "undoped_in_a_uniform_background": {"gap_change_eV": 0.01, "fermi_level_above_the_conduction_edge_eV": 0.973, "absorption_edge's_rise_eV": 0.984, "optical_mass_in_electron_masses": 0.393, "unscreened_plasma_energy_eV": 1.64}, "undoped_with_rigid_bands": {"fermi_level_above_the_conduction_edge_eV": 0.971, "absorption_edge's_rise_eV": 0.973, "optical_mass_in_electron_masses": 0.393, "optical_mass_by_axis": {"across c": 0.39, "along c": 0.399}, "unscreened_plasma_energy_eV": 1.64, "states_at_the_fermi_level_per_eV_cm3": 1.5e+21}}, "band_at_the_fermi_surface": {"slope_over_the_undoped_band's": 0.99, "with_only_the_seven_nearest_put_down_to_the_array": 0.99, "with_the_array's_own_slowing": 0.98, "weight_kept_percent": 98, "on_the_dopant_percent": 0.7, "mostly_in_its_shell": "s", "on_the_replaced_atom_when_undoped_percent": 1.8}, "scattering_potential_for_electrons_eV_ang3": 21.0}, "no_result": {"HSE06": "It wasn't run in this cell."}, "agreement": "The methods agree on the number of free carriers. At the undoped lattice the gap narrows in r²SCAN, TASK and LAK. Against the rigid bands', the optical mass changes by no more than 8% in r²SCAN, TASK and LAK."}, "run_times": ["PBEsol relaxation of a doped cell in VASP, 6 runs (63 atoms): 283 to 642 s each on 8 vCPUs (AMD EPYC, Intel Xeon).", "r²SCAN relaxation of a doped cell in VASP, 7 runs (63 to 112 atoms): 1,121 to 6,648 s each on 32 vCPUs (AMD EPYC).", "r²SCAN bands of the doped cell in VASP (112 atoms): 1,709 s on 32 vCPUs (AMD EPYC).", "r²SCAN bands of the undoped cell in VASP (112 atoms): 1,329 s on 32 vCPUs (Intel Xeon).", "r²SCAN bands of the undoped cell with carriers in a uniform background in VASP (112 atoms): 1,928 s on 32 vCPUs (AMD EPYC).", "TASK bands of the doped cell in VASP (112 atoms): 2,138 s on 32 vCPUs (AMD EPYC).", "TASK bands of the undoped cell in VASP (112 atoms): 3,031 s on 32 vCPUs (AMD EPYC).", "TASK bands of the undoped cell with carriers in a uniform background in VASP (112 atoms): 2,335 s on 32 vCPUs (AMD EPYC).", "LAK bands of the doped cell in VASP (112 atoms): 1,740 s on 32 vCPUs (AMD EPYC).", "LAK bands of the undoped cell in VASP (112 atoms): 1,080 s on 32 vCPUs (Intel Xeon).", "LAK bands of the undoped cell with carriers in a uniform background in VASP (112 atoms): 1,717 s on 32 vCPUs (AMD EPYC).", "r²SCAN stress of the doped cell in VASP (112 atoms): 1,735 s on 32 vCPUs (Intel Xeon).", "r²SCAN stress of the undoped cell in VASP (112 atoms): 1,818 s on 32 vCPUs (AMD EPYC)."]}